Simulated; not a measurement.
{"formula": "Ca2AgZn4Al3", "space_group": "P-4m2", "property": "plasma frequency and Fermi velocity", "method": {"name": "r²SCAN", "program": "The DFT code and BoltzTraP2 26.3.1", "known_error": "In our tests on 28 metals, its plasma frequencies missed the measured ones by 13% in the median and were mostly too high, most of all in the magnets Fe and FeSn, at 1.7 and 2.6 times the measured."}, "notes": ["BoltzTraP2 interpolated the bands from 693 irreducible k-points. The sums over the Fermi surface are at 300 K, without spin–orbit coupling. The plasma frequency is Drude's, unscreened. All electrons are taken to have one mean free path λ, which isn't calculated. Correlations that make electrons heavier are left out."], "structure": {"cell": {"a": 4.207, "c": 11.038}, "sites": [["Ca", "2g", 0, 0.5, 0.2512], ["Ag", "1a", 0, 0, 0], ["Zn", "1c", 0.5, 0.5, 0.5], ["Zn", "1d", 0, 0, 0.5], ["Zn", "2g", 0, 0.5, 0.859], ["Al", "1b", 0.5, 0.5, 0], ["Al", "2g", 0, 0.5, 0.6327]], "relaxed_in": "r²SCAN", "starting_structure": "a calculated one from the Alexandria database"}, "values": {"plasma_frequency_eV": 5.98, "rms_fermi_velocity_1e5_m_per_s": 7.86, "resistivity_times_mean_free_path_1e-16_ohm_m2": 11.3, "lowest_plasma_frequency_eV": 5.64, "highest_plasma_frequency_eV": 6.14, "resistivity_times_mean_free_path_along_best_axis_1e-16_ohm_m2": 10.3, "resistivity_times_mean_free_path_along_worst_axis_1e-16_ohm_m2": 14.0}, "ground_state": {"method": "r²SCAN", "program": "dft", "energy_above_hull_meV_per_atom": 69, "magnetic_order": "none"}, "notes_on_the_results": {"notes": ["The plasma frequency is 6.14 eV in the ab plane and 5.64 along c, with a root mean square of 5.98. On their own k-mesh, these sums have 0.43 states per eV and atom at the Fermi level.", "The resistivity times λ is 10.3 × 10⁻¹⁶ Ω m² in the ab plane and 14.0 along c, with a harmonic mean of 11.3."]}, "run_times": {"this_property": ["r²SCAN single point with band energies (10 atoms, 256 k-points, bands at 50 k-points): 27 s on 4 vCPUs (Intel Xeon).", "r²SCAN single point with band energies, 6 runs (10 atoms, 256 k-points): from 14 s (bands at 115 k-points) to 47 s (bands at 320 k-points) on 16 vCPUs (Intel Xeon), summing to 2.4 min.", "BoltzTraP2, band interpolation and Boltzmann transport, 4 runs (10 atoms, 7 bands): from 6 s (50 irreducible k-points) to 11 s (693 irreducible k-points) on 4 vCPUs (AMD EPYC), summing to 34 s.", "Together these used 43 vCPU-minutes."]}}